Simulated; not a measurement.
{"material": "MgPd5P", "space_group": "P4/mmm (123)", "method": "Plane-wave PAW DFT in our DFT code, on a perfect, fully ordered crystal, which may really be disordered, or stable only at another pressure or temperature. The main method, r²SCAN, relaxed it at 0 K within its space group, and searched its primitive cell for a lower electronic or magnetic state. Its Fermi surface is in r²SCAN, PBEsol, LAK (the meta-GGA of Lebeda, Aschebrock and Kümmel), HSE06 and r²SCAN with spin–orbit coupling, all from that structure and any moments, with no further search. Spin–orbit coupling is left out unless it's named. The interpolated bands were cut into sheets at a row of energies, for a thermal mean at 295 K, and Chambers's formula was summed over the electrons' semiclassical orbits on them, without magnetic breakdown. Except in any section on phonons, the scattering isn't calculated. Every state is assumed to have either the same mean free path λ or the same relaxation time, whose size then cancels from the weak-field Hall coefficient.", "definitions": "The Hall tensor R is that of E = (R B) × J, and is negative for electrons. Its mean is a third of its trace. The Hall density is 1/|eR|, from that mean, and counts the carriers only for a single round pocket. ρλ is the resistivity times an equal path, and its mean is that of the mean conductivity. The Hall mobility is the size of the mean R over the mean resistivity, so in an anisotropic metal it mixes directions. It's left out where the anisotropy is extreme, or puts it above the mobility for every choice of axes. The ballistic conductance is per area of the named plane. x lies along a, y in the plane of a and b, and z at right angles to both.", "tests": "Our tests, as shares of a Hall tensor's largest component (or of 0.5e-10 m³/C, if that is more), for assumed scattering: in the main method, finer meshes and sheets moved about 4,000 metals' tensors at 0 K by a median 0.3%, about one in 100 by over 10%, and the worst by 56%. Our own sum over the triangles stands in for the orbits where the usual sheets failed, where ρλ differs over tenfold between directions, or where the tensors at 0 and 295 K lie very far apart. In PBEsol, VASP with BoltzTraP2 repeated 131 cells of up to 8 atoms within a median 2.5% for equal paths and 5% for equal times, though a tenth were over about 20% off, and the worst 73%. The finer settings moved the mean transverse magnetoresistance at 100 T nm by a median 0.3% of itself and up to 20%, where it's over 0.001%. HSE06's k-mesh is twice as coarse as the others', and neither it nor the phonons' meshes were tested.", "lab_check": "Our Hall coefficients missed their lab check, which was fixed beforehand for equal paths. In 15 nonmagnetic compounds at room temperature, two of them silicides and none an aluminide, the main method's differed from the measured ones by a median 59%, with one sign wrong, and 5 of 14 elements' signs were wrong too. For equal times the compounds' differed by 57%, with no sign wrong. With the phonons' own scattering they differed by 39%, with no sign wrong, in the 14 that gave a value. Most of the measurements are of films or were read off figures, and three doubtful ones were left out. Other studies of three of our worst misses, which we looked for only afterwards, differ from those used by up to tenfold and lie nearer to ours, so these figures may overstate our errors up to twofold.", "series": ["Crystals in P4/mmm with 1 P, 1+4 Pd and 1 X in the primitive cell: Hall coefficients"], "doubts": ["Some of these results are doubtful; see the notes after them."], "with_the_phonons'_scattering": "Its phonons weren't calculated, so its stability is unchecked too.", "Hall_coefficient_at_295_K_for_assumed_scattering_1e-10_m3_C": {"r²SCAN": {"equal_mean_free_paths": {"field along a": 5.68, "field along c": 0.191, "mean": 3.85}, "equal_relaxation_times": {"field along a": 1.07, "field along c": -3.23, "mean": -0.362}}, "PBEsol": {"equal_mean_free_paths": {"field along a": 5.47, "field along c": 2.28, "mean": 4.41}, "equal_relaxation_times": {"field along a": 0.82, "field along c": -4.06, "mean": -0.806}}, "LAK": {"equal_mean_free_paths": {"field along a": 5.09, "field along c": 0.009, "mean": 3.4}, "equal_relaxation_times": {"field along a": 1.13, "field along c": -1.84, "mean": 0.138}}, "HSE06": {"equal_mean_free_paths": {"field along a": 5.16, "field along c": 0.198, "mean": 3.5}, "equal_relaxation_times": {"field along a": 0.967, "field along c": -2.95, "mean": -0.339}}, "r²SCAN with spin–orbit coupling": {"equal_mean_free_paths": {"field along a": 5.71, "field along c": 0.0, "mean": 3.8}, "equal_relaxation_times": {"field along a": 1.03, "field along c": -3.46, "mean": -0.467}}}, "its_mean_for_equal_paths": {"sign": "All 5 methods with a value have it positive, though they share that assumption.", "range_across_methods_1e-10_m3_C": 1.01, "as_percent_of_their_mean_size": 27.0, "equal_times_give_the_opposite_sign_in": ["r²SCAN", "PBEsol", "HSE06", "r²SCAN with spin–orbit coupling"]}, "from_that_mean": {"LAK": {"sign": "as of holes", "Hall_density_1e22_per_cm3": 1.84, "Hall_density_per_atom": 0.277, "Hall_mobility_for_each_nm_of_path_cm2_V_s": 1.89}}, "by_band_in_r²SCAN_for_equal_paths": {"about": "The bands near the Fermi level, upwards in energy, but for those with next to no part. Two that a screw axis sticks together on a face of the zone count as one.", "bands": [{"percent_of_the_conductivity": 0.0, "part_of_the_mean_Hall_coefficient_1e-10_m3_C": 0.008}, {"percent_of_the_conductivity": 14.9, "part_of_the_mean_Hall_coefficient_1e-10_m3_C": 3.47}, {"percent_of_the_conductivity": 81.5, "part_of_the_mean_Hall_coefficient_1e-10_m3_C": 1.39}, {"percent_of_the_conductivity": 3.6, "part_of_the_mean_Hall_coefficient_1e-10_m3_C": -1.01}]}, "magnetoresistance": {"about": "The rise of the resistivity in a field, in % and to no finer than 0.001, for equal paths. It depends only on the field times the path. A mean is over fields and currents along x, y and z. These values have no lab check.", "transverse_mean": {"r²SCAN": {"100 T nm": 1.5, "1000 T nm": 36.0}, "PBEsol": {"100 T nm": 1.4, "1000 T nm": 36.0}, "LAK": {"100 T nm": 1.4, "1000 T nm": 35.0}, "HSE06": {"100 T nm": 1.4, "1000 T nm": 33.0}, "r²SCAN with spin–orbit coupling": {"100 T nm": 1.4, "1000 T nm": 36.0}}, "longitudinal_mean": {"r²SCAN": {"100 T nm": 0.48, "1000 T nm": 9.7}, "PBEsol": {"100 T nm": 0.41, "1000 T nm": 9.2}, "LAK": {"100 T nm": 0.49, "1000 T nm": 9.7}, "HSE06": {"100 T nm": 0.48, "1000 T nm": 9.7}, "r²SCAN with spin–orbit coupling": {"100 T nm": 0.46, "1000 T nm": 9.7}}, "in_r²SCAN_at_100_T_nm": {"field along x": {"current along x": 0.69, "current along y": 2.3, "current along z": 1.0}, "field along y": {"current along x": 2.3, "current along y": 0.69, "current along z": 1.0}, "field along z": {"current along x": 1.1, "current along y": 1.1, "current along z": 0.065}}}, "Fermi_surface": {"r²SCAN": {"rho_lambda_1e-16_ohm_m2": {"along a": 21.7, "along c": 13.9, "mean": 18.3}, "mean_speed_1e5_m_s": 6.58, "ballistic_conductance_1e15_S_m2": {"(001)": 0.452, "(100)": 0.337, "(110)": 0.36, "(101)": 0.405, "(111)": 0.402}}, "PBEsol": {"rho_lambda_1e-16_ohm_m2": {"along a": 21.4, "along c": 13.9, "mean": 18.1}, "mean_speed_1e5_m_s": 6.0, "ballistic_conductance_1e15_S_m2": {"(001)": 0.451, "(100)": 0.339, "(110)": 0.365, "(101)": 0.409, "(111)": 0.406}}, "LAK": {"rho_lambda_1e-16_ohm_m2": {"along a": 21.1, "along c": 13.9, "mean": 18.0}, "mean_speed_1e5_m_s": 6.76, "ballistic_conductance_1e15_S_m2": {"(001)": 0.454, "(100)": 0.347, "(110)": 0.371, "(101)": 0.413, "(111)": 0.41}}, "HSE06": {"rho_lambda_1e-16_ohm_m2": {"along a": 22.1, "along c": 14.7, "mean": 18.9}, "mean_speed_1e5_m_s": 7.73, "ballistic_conductance_1e15_S_m2": {"(001)": 0.427, "(100)": 0.332, "(110)": 0.351, "(101)": 0.392, "(111)": 0.39}}, "r²SCAN with spin–orbit coupling": {"rho_lambda_1e-16_ohm_m2": {"along a": 22.0, "along c": 14.0, "mean": 18.4}, "mean_speed_1e5_m_s": 6.49, "ballistic_conductance_1e15_S_m2": {"(001)": 0.449, "(100)": 0.334, "(110)": 0.357, "(101)": 0.402, "(111)": 0.398}}}, "at_0_K": {"Hall_coefficient_1e-10_m3_C": {"r²SCAN": {"equal_mean_free_paths": {"field along a": 6.0, "field along c": 0.396, "mean": 4.13}, "equal_relaxation_times": {"field along a": 1.09, "field along c": -3.22, "mean": -0.343}}}, "largest_change_of_a_component_with_finer_meshes_and_sheets_in_r²SCAN": {"equal_mean_free_paths": {"1e-10_m3_C": 0.015, "percent_of_the_largest_component": 0.2}, "equal_relaxation_times": {"1e-10_m3_C": 0.005, "percent_of_the_largest_component": 0.2}}}, "copper_calculated_likewise": {"Hall_coefficient_at_295_K_1e-10_m3_C": {"with_the_phonons'_scattering": {"r²SCAN": -0.399, "PBEsol": -0.389, "RPBE": -0.477}, "equal_mean_free_paths": {"r²SCAN": -0.357, "PBEsol": -0.358, "LAK": -0.35, "HSE06": -0.375}, "equal_relaxation_times": {"r²SCAN": -0.452, "PBEsol": -0.453, "LAK": -0.444, "HSE06": -0.472}}, "transverse_magnetoresistance_at_100_T_nm_percent": {"r²SCAN": 0.027, "PBEsol": 0.027, "LAK": 0.027, "HSE06": 0.028}}, "structure_in_r²SCAN": {"conventional_cell": {"lengths_A": [3.9072, 3.9072, 6.9078], "angles_deg": [90.0, 90.0, 90.0]}, "primitive_vectors_A": [[3.9072, 0.0, 0.0], [0.0, 3.9072, 0.0], [0.0, 0.0, 6.9078]], "fractional_sites": [["Mg", 0.0, 0.0, 0.0], ["Pd", 0.5, 0.5, 0.0], ["Pd", 0.0, 0.5, 0.2963], ["Pd", 0.5, 0.0, 0.2963], ["Pd", 0.0, 0.5, 0.7037], ["Pd", 0.5, 0.0, 0.7037], ["P", 0.5, 0.5, 0.5]]}, "notes_on_the_results": {"doubts": ["The mean Hall coefficient's sign depends on the scattering: r²SCAN's for equal paths is the opposite of that for equal times, and so may be wrong."]}, "run_times": ["r²SCAN relaxation of the crystal, with a search for lower electronic states, in our DFT code (7 atoms): 85 s on 32 vCPUs (Intel Xeon).", "r²SCAN Fermi sheets at 295 K, with their orbits in a magnetic field, in our DFT code (7 atoms): 108 s on 16 vCPUs (AMD EPYC).", "r²SCAN Fermi sheets at 0 K, with their orbits in a magnetic field, in our DFT code, 2 runs (7 atoms): 17 to 45 s each on 16 vCPUs (AMD EPYC, Intel Xeon).", "PBEsol Fermi sheets at 295 K, with their orbits in a magnetic field, in our DFT code (7 atoms): 141 s on 16 vCPUs (Intel Xeon).", "LAK Fermi sheets at 295 K, with their orbits in a magnetic field, in our DFT code (7 atoms): 64 s on 16 vCPUs (AMD EPYC).", "HSE06 Fermi sheets at 295 K, with their orbits in a magnetic field, in our DFT code (7 atoms): 115 s on 16 vCPUs (Intel Xeon).", "r²SCAN with spin–orbit coupling Fermi sheets at 295 K, with their orbits in a magnetic field, in our DFT code (7 atoms): 124 s on 16 vCPUs (AMD EPYC)."]}